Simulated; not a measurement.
{"formula": "Cr2Ni9Pd", "space_group": "P4/mmm", "property": "electric field gradients and quadrupole couplings", "method": {"name": "r²SCAN", "program": "our DFT code", "known_error": "In our tests on 74 crystals, none a known magnet or with a U, 83 quadrupole couplings lay typically 10% from the measured ones, but small ones can be far off, and in four salts with nearly degenerate d orbitals Fe's Mössbauer splittings were mostly 1.6 to 3 times too large."}, "notes": ["The gradients are for atoms at rest. Vzz is the tensor's principal value of largest size. A coupling is the size of eQVzz/h, for the isotope's tabulated quadrupole moment Q (Stone, IAEA, INDC(NDS)-0833, 2021). A site's number counts its element's sites in the structure's order.", "The gradient at Pd is what is left of large parts that cancel. In our repeats of gradients over 0.3 × 10²¹ V/m² that passed our other checks, our DFT code's and VASP's sizes differed by over a quarter at 3 of 36 sites of Pd and 12 of 55 of Pt.", "The gradient at Ni1, Ni2, Ni3 and Ni4 is less sure than the known error says. In our repeats of gradients over 0.3 × 10²¹ V/m² that passed our other checks, our DFT code's and VASP's sizes differed by over a quarter at 17 of 48 sites of Ni and 12 of 44 of Ir, against 4% of all others.", "The remaining notes are on the crystal's structure and ground state.", "r²SCAN puts the magnetic metals Cr, Fe and Co too low in energy beside many of their compounds, so one that has been made can seem unstable, most of all where that element is among its competing phases.", "r²SCAN can give a metal moments that are too large, or that the real one lacks, and can choose the wrong order."], "caution": "Some of these results are doubtful; see the notes after them.", "structure": {"cell": {"a": 3.562, "c": 10.704}, "sites": [["Cr", "2g", 0, 0, 0.3352], ["Ni", "1c", 0.5, 0.5, 0], ["Ni", "2e", 0, 0.5, 0.5], ["Ni", "2h", 0.5, 0.5, 0.3362], ["Ni", "4i", 0, 0.5, 0.172], ["Pd", "1a", 0, 0, 0]], "relaxed_in": "r²SCAN", "starting_structure": "a calculated one from the Alexandria database"}, "values": {"sites": {"Cr": {"Vzz_1e21_V_per_m2": 0.15, "asymmetry": 0.0, "Vzz_axis": "along c", "isotope": "53Cr", "quadrupole_coupling_size_MHz": 0.531, "highest_NQR_line_MHz": 0.266}, "Ni1": {"Vzz_1e21_V_per_m2": 1.82, "asymmetry": 0.0, "isotope": "61Ni", "quadrupole_coupling_size_MHz": 7.12, "highest_NQR_line_MHz": 3.56}, "Ni2": {"Vzz_1e21_V_per_m2": 1.44, "asymmetry": 0.97, "isotope": "61Ni", "quadrupole_coupling_size_MHz": 5.65, "highest_NQR_line_MHz": 3.24}, "Ni3": {"Vzz_1e21_V_per_m2": 0.77, "asymmetry": 0.02, "isotope": "61Ni", "quadrupole_coupling_size_MHz": 3.03, "highest_NQR_line_MHz": 1.52}, "Ni4": {"Vzz_1e21_V_per_m2": 0.87, "asymmetry": 0.12, "isotope": "61Ni", "quadrupole_coupling_size_MHz": 3.41, "highest_NQR_line_MHz": 1.71}, "Pd": {"Vzz_1e21_V_per_m2": -0.51, "asymmetry": 0.0, "isotope": "105Pd", "quadrupole_coupling_size_MHz": 8.16, "highest_NQR_line_MHz": 2.45}}}, "ground_state": {"method": "r²SCAN", "program": "our DFT code", "energy_above_hull_meV_per_atom": 65, "magnetic_order": "ferrimagnetic", "kind_of_order_is_decided_in_this_method": false}, "notes_on_the_results": {"notes": ["By Löwdin's projections, Cr's d orbitals hold 5.17 electrons, and dxy + dx²−y² − (dxz + dyz)/2 − dz² is 0.00, with z along the axis of Vzz. These counts move charge from anions to cations, so they compare only between sites with like neighbours, and to about 0.03 electron. A positive imbalance makes Vzz more positive, but uneven p orbitals, which aren't counted, often outweigh it.", "At Ni1, Ni2, Ni3, Ni4 and Pd, a coarser mesh of k-points may change the gradient by up to a quarter, or by 0.04 × 10²¹ V/m² where it is small.", "The gradients are those of the magnetic state, whose order, uneven filling of the orbitals or slight distortion can give a site a gradient or an asymmetry that the structure's symmetry forbids. Where it makes a site's atoms differ, the largest is given. Vzz runs from −0.115 to +0.146 at Cr. An NQR line leaves out the hyperfine field of that order, which would split it.", "Where the asymmetry is near 1, Vzz's sign and axis say little.", "The remaining notes are on the crystal's structure and ground state.", "The magnetic order is undecided, since the lowest states are too close to rank with confidence.", "In its magnetic order, a distortion shifts atoms by up to 0.04 Å, which is averaged out in the structure that is given."]}, "run_times": {"this_property": ["Our DFT code, r²SCAN single point with electric field gradients, 2 runs (24 atoms, spin-polarised): 3.9 min (384 k-points) and 5.3 min (648 k-points) on 16 vCPUs (Intel Xeon).", "Our DFT code, r²SCAN single point (24 atoms, 384 k-points, spin-polarised): 5.5 min on 16 vCPUs (Intel Xeon).", "Together these used 3.9 vCPU-hours."]}}